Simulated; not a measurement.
{"guest": "Ta", "face": "IrSi(011)", "about": "Ta in place of Ir, from the face inwards. That bears on whether it gathers at the face of a growing film of IrSi, or is buried in it. The face was cut from the crystal with a = 5.56, b = 3.29, c = 6.27 Å, with Si outermost.", "method": "Plane-wave PAW DFT in VASP 6.6.1, with its usual datasets at 450 eV. rev-vdW-DF2 made the structures, from the proposals of the learned potential PET-MAD. RPBE, BEEF-vdW and r²SCAN+rVV10 are single points on those, with all lengths scaled to each one's own lattice. The face is an ideal one, in a small cell with no other defect, and energies are electronic unless they say otherwise. The slab is Ir32Si32, 10.3 Å thick with its lowest 20 atoms held, in a cell of 0.79 nm² by 24.1 Å. Its k-mesh is 3×3 for structures and 4×4 shifted for energies, which are extrapolated from a Gaussian smearing of 0.2 eV, and have a dipole correction. The slab's runs have no spin, and each state was tested for a magnet from one start in rev-vdW-DF2. Against rev-vdW-DF2's, lengths are +0.6% in RPBE, +0.3% in BEEF-vdW, -0.5% in r²SCAN+rVV10. The guest is counted from solid Ta, and the atom that it replaces from solid Ir, which needn't be in equilibrium with this compound.", "search": "One Ir atom was replaced in each of 3 of its planes. At each site, PET-MAD relaxed 32 starts up to 1.5 Å off the site, and DFT the lowest one or two that stayed within 2.4 Å of it and left the other atoms on theirs. Any structure in which whole planes of the film had slid was set aside, even if lower, since these values are for the unfaulted film. The guest may be lower between the atoms, on top of the face, or where a neighbour has filled the site, none of which is sought here, and nor is any barrier.", "known_errors": ["Our check against measurements, mostly quoted ones, had only lone atoms in pure metals, with no halogen and only two on a lattice site. It added the interstitials' zero-point energies. For the deepest H's energy against the enthalpy of solution in the bulk, in 14 cases (H), rev-vdW-DF2 was off by a mean 0.11 eV (24% of their mean size), and by 21% in the changes between them, which met our mark. The first figure is 42% in RPBE, 52% in BEEF-vdW and 23% in r²SCAN+rVV10. For the face's state against the deepest, beside the enthalpy of segregation, in 15 cases (C, S, Si and H), rev-vdW-DF2 was off by a mean 0.29 eV (23% of their mean size), and by 56% in the changes between them, which missed our mark. The first figure is 25% in RPBE, 25% in BEEF-vdW and 30% in r²SCAN+rVV10. Those on a lattice site were off by 0.70 eV (50%) and 0.75 eV (79%), against measurements that we had marked beforehand as weak.", "In random samples, the differences between a case's states and tops moved by a mean 0.01 eV (1% of their mean size) and at most 0.10 eV, in 174 cases, with two more k-points each way in rev-vdW-DF2. Lone atoms' formation energies then moved by a mean 0.01 eV (1% of their mean size) and at most 0.14 eV, in 171 cases. The Bader charges' grid wasn't tested.", "Our DFT code, a second code with its own datasets, differed on the energies between states and tops by a mean 0.02 eV (1% of their mean size) and at most 0.14 eV, in 122 cases, and in r²SCAN+rVV10 by a mean 0.02 eV (1% of their mean size) and at most 0.15 eV, in 122 cases. It didn't repeat the formation energies.", "On lattice sites, a larger slab moved those differences in rev-vdW-DF2 by a mean 0.11 eV (13% of their mean size) and at most 0.53 eV, in 18 cases, and the formation energies by a mean 0.09 eV (5% of their mean size) and at most 0.59 eV, in 20 cases.", "Between the atoms, a larger slab moved those differences in rev-vdW-DF2 by a mean 0.08 eV (4% of their mean size) and at most 0.37 eV, in 9 cases, and the formation energies by a mean 0.05 eV (4% of their mean size) and at most 0.20 eV, in 9 cases.", "With three times the starts, on the same potential, 1 of 119 states and 1 of 15 tops were new or over 0.05 eV lower."], "sites": [{"site_under_the_outermost_atoms_Å": 0.6, "the_guest_lies": "in the site", "formation_energy_eV": {"rev-vdW-DF2": 1.27, "RPBE": 1.4, "BEEF-vdW": 1.44, "r²SCAN+rVV10": 1.38, "range": "0.17 eV, 12% of their mean size", "signs": "agree"}, "energy_over_that_at_3.5_Å_eV": {"rev-vdW-DF2": 0.57, "RPBE": 0.64, "BEEF-vdW": 0.61, "r²SCAN+rVV10": 0.6, "range": "0.07 eV, 12% of their mean size", "signs": "agree"}, "in_rev-vdW-DF2": {"move_off_the_site_Å": 0.35, "height_over_the_clean_face's_outermost_atoms_Å": -0.25, "nearest_neighbours_Å": {"Si": [2.52, 2.62, 2.62, 2.64, 2.65], "Ir": [2.58, 2.89, 2.94]}, "bader_charge_e": 1.09, "largest_move_of_a_film_atom_Å": 0.29, "it_and_its_neighbours_Å": "Ta 0.00 0.00 -0.25; Si 0.98 -2.29 0.12; Ir 1.99 1.59 -0.64; Si 2.16 -0.73 -1.55; Si -2.50 -0.72 0.13; Si -0.14 2.23 -1.66; Si -0.23 -1.28 -2.56; Ir -2.37 1.57 -0.79; Ir -1.30 -2.59 -0.78"}}, {"site_under_the_outermost_atoms_Å": 0.8, "the_guest_lies": "in the site", "formation_energy_eV": {"rev-vdW-DF2": 0.94, "RPBE": 1.08, "BEEF-vdW": 1.16, "r²SCAN+rVV10": 1.04, "range": "0.22 eV, 21% of their mean size", "signs": "agree"}, "energy_over_that_at_3.5_Å_eV": {"rev-vdW-DF2": 0.24, "RPBE": 0.32, "BEEF-vdW": 0.33, "r²SCAN+rVV10": 0.26, "range": "0.09 eV, 31% of their mean size", "signs": "agree"}, "in_rev-vdW-DF2": {"move_off_the_site_Å": 0.28, "height_over_the_clean_face's_outermost_atoms_Å": -0.77, "nearest_neighbours_Å": {"Si": [2.56, 2.57, 2.61, 2.68, 2.74], "Ir": [2.66, 2.77, 2.79, 2.83]}, "bader_charge_e": 1.24, "largest_move_of_a_film_atom_Å": 0.42, "it_and_its_neighbours_Å": "Ta 0.00 0.00 -0.77; Si -1.21 2.16 -1.43; Si -2.33 0.60 0.14; Si 2.40 0.49 -1.65; Ir 1.15 2.40 -0.65; Si 0.03 -2.46 0.29; Si -1.38 -1.39 -2.70; Ir -2.11 -1.77 -0.48; Ir 0.97 -0.86 -3.24; Ir 2.22 -1.74 -0.59"}}, {"site_under_the_outermost_atoms_Å": 3.5, "the_guest_lies": "in the site", "formation_energy_eV": {"rev-vdW-DF2": 0.7, "RPBE": 0.75, "BEEF-vdW": 0.82, "r²SCAN+rVV10": 0.78, "range": "0.12 eV, 16% of their mean size", "signs": "agree"}, "in_rev-vdW-DF2": {"move_off_the_site_Å": 0.22, "height_over_the_clean_face's_outermost_atoms_Å": -3.3, "nearest_neighbours_Å": {"Si": [2.6, 2.61, 2.64, 2.65, 2.68, 2.7], "Ir": [2.68, 2.68, 2.79, 2.87, 3.14]}, "bader_charge_e": 1.27, "largest_move_of_a_film_atom_Å": 0.29, "it_and_its_neighbours_Å": "Ta 0.00 0.00 -3.30; Si 2.46 -0.56 -2.68; Si 1.22 0.45 -5.56; Si 0.08 2.54 -2.56; Si 1.20 -2.03 -4.50; Si -2.30 -0.49 -4.56; Ir -1.15 -2.39 -3.67; Ir -0.90 0.79 -0.90; Si -0.91 -1.65 -1.37; Ir -2.13 1.78 -3.54; Ir 2.19 1.84 -3.58; Ir 1.32 -1.11 -0.67"}}], "run_times": ["rev-vdW-DF2 single points on a crystal at several volumes in VASP, 3 runs (1 to 8 atoms): 359 to 931 s each on 16 vCPUs (AMD EPYC).", "RPBE single points on a crystal at several volumes in VASP, 3 runs (1 to 8 atoms): 25 to 225 s each on 16 vCPUs (AMD EPYC).", "BEEF-vdW single points on a crystal at several volumes in VASP, 3 runs (1 to 8 atoms): 226 to 875 s each on 16 vCPUs (AMD EPYC, Intel Xeon).", "r²SCAN+rVV10 single points on a crystal at several volumes in VASP, 3 runs (1 to 8 atoms): 80 to 589 s each on 16 vCPUs (AMD EPYC).", "a search with the learned potential PET-MAD, 4 runs (64 atoms): 50 to 78 s each on 16 vCPUs (AMD EPYC, Intel Xeon).", "rev-vdW-DF2 relaxation of a slab in VASP, with the learned potential PET-MAD choosing the steps, 5 runs (64 atoms): 653 to 1,583 s each on 16 vCPUs (AMD EPYC, Intel Xeon).", "rev-vdW-DF2 single point on a slab in VASP, with Bader's charges by critic2, 4 runs (64 atoms): 474 to 665 s each on 16 vCPUs (AMD EPYC).", "RPBE, BEEF-vdW and r²SCAN+rVV10 single points on a slab in VASP, 4 runs (64 atoms): 1,729 to 2,656 s each on 16 vCPUs (AMD EPYC, Intel Xeon).", "rev-vdW-DF2 test for spin in VASP, 4 runs (64 atoms): 1,051 to 1,639 s each on 16 vCPUs (AMD EPYC)."]}